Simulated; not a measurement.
{"formula": "PaS4I", "space_group": "P2_1/m", "property": "refractive index and optical absorption", "method": {"name": "r²SCAN+rVV10 by independent particles, moved to HSE06's gap, without excitons, local fields, phonons or spin–orbit coupling", "program": "dft", "known_error": "In our tests on 54 crystals with direct gaps over 1.2 eV, it missed the refractive index measured below the gap by 3% on average, while Abbe numbers were about a quarter too high, and absorption near the edge was often only half the measured."}, "notes": ["The onsets share the error of HSE06's gap. In our three tests on gaps that end in an empty f level, HSE06 without spin–orbit coupling lay 0 to 1.1 eV above the measured optical gap.", "Coordinates of k are in the reciprocal axes of the conventional cell.", "The remaining notes are on the crystal's structure and ground state.", "Few compounds of Pa have been made, so a missing competing phase is likelier than usual.", "The gap in r²SCAN+rVV10 is typically 20 to 30% too narrow, by our tests.", "With spin–orbit coupling a gap in r²SCAN+rVV10 is usually too narrow, so it needn't be nearer the real one than the gap without."], "caution": "Some of these results are doubtful; see the notes after them.", "structure": {"cell": {"a": 7.41, "b": 7.529, "c": 7.165, "beta": 117.26}, "sites": [["Pa", "2e", 0.0601, 0.25, 0.0485], ["S", "4f", 0.0609, 0.518, 0.3017], ["S", "4f", 0.2359, 0.5156, 0.9299], ["I", "2e", 0.4881, 0.25, 0.3922]], "relaxed_in": "r²SCAN+rVV10", "starting_structure": "a calculated one from the Alexandria database"}, "values": {"refractive_index_at_long_wavelengths": 2.48, "electronic_permittivity": 6.17, "refractive_index_at_589_nm": 2.89, "refractive_index_at_589_nm_by_polarisation": {"at 21° from c": 2.59, "along b": 2.8, "at 49° from a": 3.23}, "birefringence_at_long_wavelengths": 0.453, "birefringence_at_589_nm": 0.636, "abbe_number": null, "onset_of_direct_absorption_at_1_per_μm_eV": 2.11, "onset_above_band_gap_eV": 0.33, "onset_of_direct_absorption_at_10_per_μm_eV": 2.52, "direct_absorption_at_589_nm_per_μm": 0.88, "efficiency_of_an_ideal_solar_cell_0.5_μm_thick_by_direct_absorption_percent": 17.0}, "ground_state": {"method": "r²SCAN+rVV10", "program": "dft", "energy_above_hull_meV_per_atom": 15, "magnetic_order": "none"}, "notes_on_the_results": {"notes": ["Every transition is moved up by 0.74 eV, which makes the least direct gap 1.92 eV, as in HSE06. The band gap in HSE06 is 1.78 eV, and without phonons nothing is absorbed between the two.", "The transition across r²SCAN+rVV10's least direct gap, at the zone-boundary point k = (0.5, 0, 0), is forbidden or nearly so: its Kane energy 2|p|²/m is under 0.01 eV. No transition at that point up to 3.0 eV higher has a mean Kane energy of 1 eV.", "The polarisations' onsets lie close together: their spread, from where one reaches 1 per μm to where all do, is 0.04 eV.", "Up to 9 eV, the mean ε₂, smoothed by 0.1 eV, has peaks of 5.5 at 3.0 eV, 4.9 at 5.2 eV and 6.4 at 7.0 eV.", "Light of 589 nm lies above the direct gap, so the index there is the real part of a complex one, which we haven't tested and which can change fast with the wavelength. The mean index rises by 0.5344 from 656 to 486 nm, for an Abbe number of 3.5, which doesn't count, since the crystal absorbs at or near those wavelengths.", "Sunlight (AM1.5G) offers 20.1 mA/cm² above the band gap of 1.78 eV, of which a film 500 nm thick on a mirror, with no reflection at its front, absorbs 12.5 by direct transitions. With only the radiative loss of a perfect absorber with that gap, a film's efficiency would be 17.0%.", "Local fields would lower the index and the absorption most for light polarised perpendicular to its chains. If p, d or f levels of Pa and I form a band edge, spin–orbit coupling mixes them, which can brighten a weak or forbidden transition, though not one that parity forbids. r²SCAN+rVV10 misplaces the f levels of Pa, so the transitions from or to them are unreliable.", "Spin–orbit coupling, which is left out, narrows the least direct gap by 0.18 eV, and may move the onsets by as much. The absorption at 589 nm could then be much stronger."]}, "run_times": {"this_property": ["HSE06 single point with band energies (12 atoms, 48 k-points, bands at 5 k-points): 1.8 min on 32 vCPUs (Intel Xeon).", "r²SCAN+rVV10 single point with independent-particle optics (12 atoms, 48 k-points, 141 bands, k·p interpolation between the k-points): 1.8 min on 4 vCPUs (Intel Xeon).", "r²SCAN+rVV10 single point with independent-particle optics (12 atoms, 48 k-points, 1 k-point for the optics, 44 empty bands): 65 s on 4 vCPUs (Intel Xeon).", "Together these used 69 vCPU-minutes."]}}